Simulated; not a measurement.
{"material": "amorphous SiO₂/largely crystalline HfO₂ with an oxide layer of Gd, at 3.6×10¹⁴ cations/cm²", "family": "thinner and thicker dipole layers between amorphous silica and largely crystalline hafnia", "design": {"dopant": "Gd", "codopant": null, "share": 50, "cations": 4}, "added_cations_1e14_per_cm2": {"Gd": 3.63}, "method": "Learned potentials made this structure. NEP89 quenched the two films, and PET-MAD relaxed them, and then, with every mass set to 25 u, melted the middle of the stack at 5000 K, held it at 3200 K for 4.5 ps, cooled it to 1400 K in 9 ps and then to 100 K, and relaxed it. r²SCAN in VASP at 420 eV (PAW, Γ point, dipole correction) then relaxed it for up to 12 steps, towards 0.12 eV/Å. Atoms tagged 0 stayed where the potentials put them, and those tagged 2 moved as one body. A threshold shift is the vacuum step of a blank, which is the same stack with a layer of HfO₂, less this stack's. The learned potential is poor for open 4f shells, so it melted Y in place of Gd, and only the DFT relaxation tells the two apart. There Gd is trivalent, with its 4f electrons held in the core, so their levels are left out of the gap. Our DFT code has no PAW file of Eu, Gd or Yb with 4f in the core, so VASP calculated these cells. The undoped ones are our DFT code's. The blank's layer has as many cations as this one. What HSE06 adds to the blank is taken from a blank with eight. No cell was tested for whether bonds still join the silica to the hafnia.", "check_against_measurements": "At this dose the method failed its check. With La, Al and Y, mean shifts from the blank were 0.165 V off, where predicting no shift gives 0.166, though the three came out in the measured order. From the stack with no layer, which wasn't the check's zero, they were 0.05 V off. The measured values were interpolated or scaled from other doses, and the other elements and quantities are unchecked at this one. Measured with Gd alone, in other stacks: about −0.35 V from a cap of unknown dose, though +0.11 V without the gate's silicon overlayer (Caraveo-Frescas et al., Applied Physics Letters, 2012).", "limits": "There is no silicon channel, gate metal or fixed charge, and the layer was put at the interface by hand. The potentials have no explicit long-range electrostatics. PET-MAD's energies favour large dipoles more than r²SCAN's do, so it probably exaggerates differences between layers. The slab's free faces can set its gap. The melt's height is fixed by an assumed volume for each oxide, which the added thickness mostly repeats.", "note": "This is one small glass. Its step scatters from glass to glass by 0.6 to 1.2 V, depending on the layer, so only the mean of many is a prediction. A state's shares are of its weight inside VASP's PAW spheres, and another division would give other shares.", "zero_of_the_shifts": "The blank only adds HfO₂ to HfO₂, which should shift nothing, yet its vacuum step lies 0.21 ± 0.05 V from that of the stack with no layer, for an unknown cause. So the zero of these shifts is unsure by about that much, and those from the blank were mostly more negative than the measured ones.", "threshold_shift_of_all_cells_V": {"mean": -0.266, "standard_error": 0.08, "cells": 127, "mean_from_the_stack_with_no_layer": -0.051}, "r2SCAN": {"vacuum_step_hafnia_less_silica_eV": -0.908, "slab_gap_eV": 4.093, "highest_filled_state_shares": {"O": 0.92, "Si": 0.0, "Hf": 0.08, "Gd": 0.0}, "lowest_empty_state_shares": {"O": 0.18, "Si": 0.02, "Hf": 0.57, "Gd": 0.23}, "threshold_shift_V": -0.879, "largest_force_left_eV_per_angstrom": 0.197, "dopants": {"Gd": {"effective_coordination_number": 5.06, "oxygen_bond_angstrom": 2.264, "share_of_its_oxygens_on_Si": 0.74, "share_of_its_oxygens_on_Hf": 0.42}}, "Si_O_Si_bridges": 41, "oxygens_on_one_Si": 14, "O_O_bonds": 0}, "structure_from_the_learned_potentials": {"cell_angstrom": [10.5, 10.5, 28.0], "elements": "O O O O O Si Si O Si Si Si Si O O O O O O Si O O O Si O Si Si O Si Si O O O O O O Si O O O O Si O O O O Si Si Si O O O Si Si Si O O O O O O O Si O O O Si O O Si Si O O Hf O O O Hf Hf O O O O Hf O O Hf O O Hf O Hf O O O Hf O O O O O Hf Hf O O O O O O O Hf O O O O O O O Hf Hf Hf Hf O O O O O Hf O O Hf Hf O O Hf Hf O O Hf Hf O Hf Hf O O Gd Gd Gd O O O Gd O O O", "tags": "0001110111010010110000111011001110100011000101001010110000100111100011111221121121211121112222111222211222222112111211222111222222121121121112211111111111", "positions_angstrom": [[0.65, 7.372, 8.678], [7.923, 1.244, 8.907], [8.606, 9.774, 5.894], [2.034, 2.661, 13.314], [1.563, 8.053, 12.715], [7.967, 6.646, 10.038], [7.054, 9.508, 6.336], [6.751, 6.883, 11.063], [8.038, 2.827, 9.265], [5.481, 6.306, 11.922], [3.577, 5.791, 7.269], [1.056, 6.513, 12.581], [9.646, 9.429, 8.201], [1.666, 3.479, 5.342], [8.986, 7.91, 10.195], [0.365, 2.667, 7.44], [0.413, 4.05, 11.851], [1.719, 6.127, 11.127], [6.63, 6.561, 7.072], [2.725, 1.775, 6.963], [2.504, 6.864, 6.67], [7.392, 6.573, 8.516], [1.144, 1.644, 14.243], [1.141, 1.556, 11.221], [8.703, 2.918, 14.064], [6.426, 0.661, 8.644], [5.494, 0.361, 9.922], [9.426, 4.058, 11.23], [10.016, 9.482, 6.633], [9.395, 3.806, 5.569], [9.441, 2.923, 10.09], [8.869, 5.377, 10.486], [7.242, 2.263, 14.113], [0.58, 0.2, 6.45], [5.115, 10.093, 12.444], [1.262, 1.297, 7.453], [8.175, 3.65, 7.882], [7.003, 2.709, 5.643], [6.842, 3.264, 10.227], [4.317, 5.892, 10.866], [0.353, 3.848, 6.293], [1.536, 0.612, 8.882], [5.041, 6.431, 7.36], [3.045, 10.27, 10.99], [3.737, 4.37, 6.523], [2.285, 6.011, 15.348], [5.783, 1.675, 5.952], [3.136, 2.977, 5.958], [8.533, 3.657, 12.534], [4.432, 2.27, 5.225], [1.444, 0.086, 13.856], [7.929, 3.869, 6.295], [2.9, 5.325, 10.338], [1.575, 0.238, 10.416], [6.676, 9.743, 7.909], [6.801, 7.912, 6.167], [5.627, 1.62, 7.586], [6.175, 0.134, 5.51], [4.765, 9.484, 14.993], [0.434, 5.36, 6.91], [0.163, 8.031, 6.217], [10.231, 8.526, 9.397], [0.499, 9.482, 10.547], [5.921, 5.102, 12.857], [9.949, 6.678, 12.77], [0.928, 6.899, 7.123], [2.892, 5.455, 8.7], [7.207, 5.324, 6.185], [4.565, 0.511, 11.228], [1.66, 3.005, 11.768], [2.706, 3.761, 10.79], [1.584, 5.691, 13.908], [10.252, 2.084, 17.244], [1.537, 0.153, 20.762], [10.281, 8.258, 22.772], [6.874, 6.703, 19.077], [6.325, 8.912, 13.686], [3.284, 1.569, 21.246], [1.351, 6.279, 16.677], [3.208, 9.899, 17.62], [6.786, 0.2, 22.717], [9.002, 4.131, 15.087], [10.282, 6.818, 21.249], [4.915, 1.994, 17.047], [8.641, 6.479, 16.983], [8.482, 5.299, 18.626], [5.033, 7.932, 20.959], [0.941, 8.563, 18.554], [1.52, 10.418, 18.697], [6.527, 4.409, 17.943], [5.034, 9.406, 22.347], [8.544, 5.404, 20.763], [3.283, 0.2, 22.719], [8.53, 7.93, 20.961], [3.066, 3.102, 16.874], [3.14, 1.377, 19.105], [4.433, 1.984, 11.761], [6.78, 8.258, 22.775], [5.033, 2.684, 20.955], [6.785, 5.449, 22.718], [5.034, 4.155, 22.346], [1.627, 5.474, 18.563], [8.481, 9.122, 17.662], [10.286, 5.449, 22.722], [3.284, 5.45, 22.72], [3.284, 8.26, 22.773], [8.545, 0.152, 20.763], [1.536, 5.402, 20.763], [10.286, 0.198, 22.72], [10.21, 8.615, 17.017], [0.072, 1.382, 19.06], [8.534, 2.681, 20.96], [3.245, 6.675, 19.104], [8.488, 1.528, 16.532], [0.385, 0.02, 16.94], [1.533, 7.931, 20.962], [5.707, 9.37, 17.648], [4.1, 8.503, 16.559], [3.282, 6.82, 21.248], [6.781, 6.82, 21.249], [1.534, 9.405, 22.348], [3.182, 4.679, 15.703], [1.23, 3.629, 17.743], [8.886, 3.445, 18.109], [5.038, 0.157, 20.762], [10.286, 3.008, 22.77], [8.534, 9.404, 22.348], [6.782, 3.01, 22.771], [1.536, 2.681, 20.958], [1.536, 4.154, 22.347], [7.074, 7.861, 17.257], [3.286, 3.009, 22.772], [8.052, 9.343, 13.02], [5.002, 5.606, 18.648], [6.783, 1.571, 21.247], [10.29, 6.108, 19.088], [1.526, 2.061, 15.79], [8.537, 4.154, 22.347], [4.882, 0.513, 18.535], [6.636, 1.485, 19.009], [7.053, 2.517, 17.388], [10.285, 1.568, 21.246], [5.035, 5.405, 20.761], [3.566, 4.245, 18.414], [8.832, 6.281, 14.712], [10.152, 9.141, 13.179], [3.211, 9.167, 13.364], [10.07, 8.124, 15.082], [5.127, 6.855, 17.075], [3.016, 7.478, 15.152], [6.211, 3.089, 12.29], [7.055, 7.723, 15.195], [5.024, 7.567, 12.856], [10.021, 1.884, 14.02]]}, "structure_after_r2SCAN": {"cell_angstrom": [10.5, 10.5, 28.0], "elements": "O O O O O Si Si O Si Si Si Si O O O O O O Si O O O Si O Si Si O Si Si O O O O O O Si O O O O Si O O O O Si Si Si O O O Si Si Si O O O O O O O Si O O O Si O O Si Si O O Hf O O O Hf Hf O O O O Hf O O Hf O O Hf O Hf O O O Hf O O O O O Hf Hf O O O O O O O Hf O O O O O O O Hf Hf Hf Hf O O O O O Hf O O Hf Hf O O Hf Hf O O Hf Hf O Hf Hf O O Gd Gd Gd O O O Gd O O O", "tags": "0001110111010010110000111011001110100011000101001010110000100111100011111221121121211121112222111222211222222112111211222111222222121121121112211111111111", "positions_angstrom": [[0.65, 7.372, 8.678], [7.923, 1.244, 8.907], [8.606, 9.774, 5.894], [2.057, 2.713, 13.272], [1.597, 8.103, 12.636], [7.966, 6.658, 10.033], [7.054, 9.508, 6.336], [6.733, 6.942, 11.019], [8.033, 2.828, 9.27], [5.505, 6.346, 11.917], [3.577, 5.791, 7.269], [1.088, 6.573, 12.499], [9.646, 9.429, 8.201], [1.666, 3.479, 5.342], [8.996, 7.908, 10.189], [0.365, 2.667, 7.44], [0.408, 4.071, 11.824], [1.75, 6.144, 11.068], [6.63, 6.561, 7.072], [2.725, 1.775, 6.963], [2.504, 6.864, 6.67], [7.392, 6.573, 8.516], [1.201, 1.68, 14.206], [1.112, 1.555, 11.221], [8.792, 2.955, 14.115], [6.426, 0.661, 8.644], [5.486, 0.382, 9.913], [9.415, 4.055, 11.228], [10.016, 9.482, 6.633], [9.395, 3.806, 5.569], [9.444, 2.931, 10.077], [8.821, 5.368, 10.507], [7.258, 2.477, 14.349], [0.58, 0.2, 6.45], [5.148, 10.178, 12.437], [1.262, 1.297, 7.453], [8.175, 3.65, 7.882], [7.003, 2.709, 5.643], [6.861, 3.246, 10.276], [4.344, 5.802, 10.913], [0.353, 3.848, 6.293], [1.536, 0.612, 8.882], [5.041, 6.431, 7.36], [3.057, 10.314, 10.98], [3.737, 4.37, 6.523], [2.314, 6.043, 15.253], [5.783, 1.675, 5.952], [3.136, 2.977, 5.958], [8.557, 3.594, 12.548], [4.432, 2.27, 5.225], [1.504, 0.137, 13.804], [7.929, 3.869, 6.295], [2.92, 5.306, 10.324], [1.58, 0.248, 10.414], [6.676, 9.743, 7.909], [6.801, 7.912, 6.167], [5.627, 1.62, 7.586], [6.175, 0.134, 5.51], [4.855, 9.483, 14.971], [0.434, 5.36, 6.91], [0.163, 8.031, 6.217], [10.237, 8.529, 9.395], [0.504, 9.492, 10.533], [6.057, 5.198, 12.88], [9.982, 6.719, 12.645], [0.928, 6.899, 7.123], [2.892, 5.455, 8.7], [7.207, 5.324, 6.185], [4.565, 0.564, 11.218], [1.644, 3.018, 11.732], [2.671, 3.74, 10.716], [1.632, 5.735, 13.806], [10.317, 2.149, 17.114], [1.644, 0.231, 20.526], [10.389, 8.336, 22.536], [6.974, 6.746, 18.88], [6.36, 8.969, 13.624], [3.392, 1.648, 21.01], [1.31, 6.354, 16.519], [3.338, 9.95, 17.514], [6.893, 0.278, 22.481], [9.262, 4.163, 15.068], [10.39, 6.896, 21.013], [5.001, 2.042, 16.828], [8.736, 6.545, 16.828], [8.571, 5.34, 18.428], [5.14, 8.011, 20.723], [1.118, 8.596, 18.37], [1.614, 10.461, 18.471], [6.623, 4.46, 17.724], [5.141, 9.484, 22.111], [8.652, 5.483, 20.527], [3.391, 0.279, 22.483], [8.638, 8.009, 20.725], [3.135, 3.111, 16.856], [3.233, 1.524, 18.827], [4.419, 2.04, 11.744], [6.887, 8.337, 22.539], [5.14, 2.762, 20.719], [6.892, 5.527, 22.482], [5.141, 4.234, 22.11], [1.714, 5.553, 18.385], [8.62, 9.128, 17.569], [10.394, 5.528, 22.486], [3.391, 5.529, 22.484], [3.392, 8.339, 22.537], [8.652, 0.231, 20.527], [1.643, 5.481, 20.527], [10.393, 0.277, 22.484], [10.317, 8.552, 16.902], [0.162, 1.437, 18.884], [8.641, 2.76, 20.724], [3.372, 6.772, 18.84], [8.604, 1.513, 16.399], [0.456, 0.0, 16.79], [1.64, 8.009, 20.726], [5.8, 9.396, 17.544], [4.179, 8.484, 16.516], [3.389, 6.899, 21.012], [6.888, 6.898, 21.013], [1.641, 9.484, 22.112], [3.194, 4.72, 15.664], [1.298, 3.712, 17.642], [8.946, 3.494, 17.894], [5.146, 0.235, 20.526], [10.393, 3.087, 22.534], [8.641, 9.483, 22.112], [6.889, 3.088, 22.536], [1.644, 2.76, 20.723], [1.643, 4.233, 22.112], [7.182, 7.94, 17.12], [3.393, 3.087, 22.536], [8.046, 9.52, 12.94], [5.117, 5.634, 18.434], [6.89, 1.65, 21.011], [10.373, 6.202, 18.882], [1.606, 2.092, 15.739], [8.644, 4.233, 22.111], [4.992, 0.595, 18.329], [6.719, 1.596, 18.764], [7.131, 2.576, 17.091], [10.392, 1.646, 21.01], [5.142, 5.484, 20.525], [3.647, 4.308, 18.318], [8.889, 6.31, 14.571], [10.167, 9.278, 13.086], [3.245, 9.215, 13.355], [10.108, 8.196, 14.943], [5.28, 6.872, 16.878], [3.068, 7.509, 15.099], [6.204, 3.127, 12.383], [7.162, 7.792, 15.063], [5.04, 7.627, 12.803], [10.062, 1.865, 13.991]]}, "run_times": ["melt and quench of 2 cells with the learned potential PET-MAD, 64 runs (154 atoms): 1,945 to 4,539 s each on 4 vCPUs (AMD EPYC, Intel Xeon).", "r²SCAN relaxation in VASP, 128 runs (154 atoms): 628 to 22,147 s each on 16 vCPUs (AMD EPYC, Intel Xeon).", "HSE06 single point in VASP, 4 runs (154 atoms): 990 to 1,889 s each on 16 vCPUs (AMD EPYC)."]}